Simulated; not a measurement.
{"material": "amorphous Ti₀.₇Ca₀.₃O₁.₇ on 4H-SiC", "family": "amorphous insulators on GaN and silicon carbide", "design": {"channel": "4H-SiC", "host": "Ti", "guest": "Ca", "share": 0.3, "nitrogen": 0}, "what": "one cell of amorphous Ti₀.₇Ca₀.₃O₁.₇", "formula": "Ca12Ti28O68", "method": "Quenched from the melt with the learned potential PET-MAD, which also gave the vibrations, and relaxed with its cell in r²SCAN (our DFT code). The gap with vibrations is from one snapshot, so its difference from the gap at rest is noisy. A gap is at Γ. It passes over one filled level for every 20 anions, and up to as many empty ones that are spread over fewer than ten atoms. The number of empty levels that are passed over is 2 in r²SCAN, 1 in HSE06, and in dielectric-dependent PBE0 1 at rest and 1 in the snapshot. So those four gaps may not all end on the same level. With 1 empty level passed over in each, and the same filled ones, the gaps would be 3.55, 4.77, 5.53 and 5.24 eV. Our DFT code is version 0.2.0, and VASP is version 6.6.1, in our patched build r10. PET-MAD gives forces in two ways, as the gradient of its energy and by a quicker direct prediction, which needn't agree with it. This cell was quenched with the gradient, and the glasses in the method's own check against measurements with the direct forces. The optical permittivity is from r²SCAN in VASP.", "check_against_measurements": {"summary": "Barriers for holes were compared with 18 photoemission values from three groups, mostly of simple oxides on GaN. A change of insulator within one group's values was 0.63 eV off, against 1.03 eV for predicting no change, but among the metal oxides alone it was hardly better than predicting no change. Barriers for electrons failed the same check (1.6 eV off, no better than no change), and oxynitrides, the interface's own dipole and the other properties are unchecked.", "properties": {"barrier for holes": {"bar": "missed, with an error in a change of 0.63 eV, where 0.5 was allowed and predicting no change gives 1.03", "least_change_taken_as_resolved": "0.65 eV"}}, "failed": {"barrier for electrons": "an error in a change of 1.63 eV, against a bar of 0.50 and 1.60 for predicting no change"}}, "known_limit": "Against 12 measured cases on GaN and SiC, ten of this method's conduction edges were within about 0.8 eV, as often high as low. MgO's was about 3 eV too low, and that of an oxide of Al and Ti 1.5 eV too high. So a change in the barrier for electrons between insulators was no better than predicting none.", "caveats": ["By our own rule, a cell is partly crystallised if its cations' strongest Bragg peak is over half a perfect crystal's. Glassy ones have 0.15 to 0.4 of it, and some lie between.", "The hybrid's gaps of these glasses can miss those of real films by about 2 eV either way. Silica's is 9.9 eV against a measured 8.9 (Afanas'ev and Stesmans, 2000), and MgO's barriers on GaN are 2.3 eV for holes and 0.1 for electrons, against a measured 1.2 and 2.8 (Supardan and colleagues, 2019)."], "quench_ps": 13.8, "partly_crystallised": false, "density_g_cm3": 3.186, "optical_permittivity_zz": 4.003, "gap_ev": {"r2scan": 3.646, "hse06": 4.767, "dielectric_dependent_pbe0": 5.534, "dielectric_dependent_pbe0_with_vibrations": 5.241}, "cations": {"Ca": {"anions_around": 6.5, "median_bond_angstrom": 2.417}, "Ti": {"anions_around": 5.107, "median_bond_angstrom": 1.911}}, "largest_force_left_ev_angstrom": 0.041, "structure_from_learned_potential": {"lattice_angstrom": [[11.502, 0.0, 0.0], [0.0, 11.502, 0.0], [0.0, 0.0, 11.502]], "sites_fractional": [["Ti", 0.8615, 0.3605, 0.2024], ["O", 0.7238, 0.056, 0.9973], ["O", 0.2968, 0.9116, 0.7602], ["Ti", 0.1822, 0.6037, 0.3797], ["Ca", 0.4191, 0.4961, 0.2716], ["Ti", 0.2636, 0.0274, 0.0864], ["O", 0.7715, 0.7084, 0.128], ["Ti", 0.1268, 0.6539, 0.7936], ["Ti", 0.6155, 0.8833, 0.4385], ["O", 0.9191, 0.8082, 0.4166], ["Ca", 0.9172, 0.6544, 0.2795], ["O", 0.049, 0.6067, 0.4633], ["O", 0.9817, 0.2806, 0.2795], ["Ca", 0.5253, 0.186, 0.5474], ["Ti", 0.4729, 0.6023, 0.516], ["Ca", 0.8791, 0.5841, 0.6323], ["Ti", 0.4113, 0.0302, 0.8012], ["O", 0.0845, 0.8196, 0.8199], ["Ti", 0.91, 0.872, 0.7868], ["O", 0.6384, 0.1614, 0.7087], ["O", 0.7429, 0.656, 0.7833], ["O", 0.9366, 0.0925, 0.1262], ["O", 0.8373, 0.0391, 0.432], ["Ti", 0.6676, 0.0452, 0.8295], ["O", 0.1102, 0.419, 0.0246], ["O", 0.8076, 0.1451, 0.8267], ["Ca", 0.6194, 0.7865, 0.7015], ["O", 0.2501, 0.3257, 0.75], ["O", 0.5375, 0.0157, 0.4411], ["O", 0.6266, 0.1388, 0.1934], ["O", 0.1265, 0.6049, 0.2329], ["O", 0.2431, 0.965, 0.2318], ["O", 0.9218, 0.2294, 0.6572], ["O", 0.1141, 0.665, 0.9834], ["Ti", 0.8628, 0.1479, 0.9991], ["O", 0.8242, 0.5314, 0.4446], ["O", 0.1602, 0.1461, 0.0877], ["O", 0.2865, 0.9875, 0.4619], ["O", 0.9882, 0.2264, 0.9039], ["Ti", 0.3919, 0.5327, 0.7391], ["O", 0.7839, 0.3935, 0.7746], ["O", 0.3482, 0.6308, 0.4289], ["O", 0.4082, 0.4725, 0.5974], ["Ti", 0.0578, 0.7658, 0.5302], ["Ti", 0.1739, 0.5466, 0.0839], ["O", 0.2892, 0.0658, 0.9155], ["O", 0.6798, 0.8457, 0.297], ["Ti", 0.5993, 0.2876, 0.245], ["O", 0.382, 0.1324, 0.6913], ["Ca", 0.3289, 0.8234, 0.5788], ["O", 0.52, 0.492, 0.8319], ["O", 0.5258, 0.6559, 0.1959], ["Ca", 0.9277, 0.2085, 0.4634], ["O", 0.7375, 0.3577, 0.3086], ["O", 0.1797, 0.7777, 0.4069], ["Ti", 0.7558, 0.6835, 0.968], ["O", 0.7318, 0.5247, 0.9549], ["O", 0.0436, 0.0442, 0.327], ["O", 0.9298, 0.7763, 0.6488], ["O", 0.526, 0.0865, 0.9139], ["O", 0.1375, 0.1066, 0.7465], ["O", 0.4061, 0.0928, 0.1194], ["Ti", 0.1714, 0.9622, 0.844], ["O", 0.9159, 0.9988, 0.6744], ["O", 0.8232, 0.2905, 0.0614], ["O", 0.5641, 0.5195, 0.4119], ["O", 0.1743, 0.9077, 0.0037], ["O", 0.7241, 0.8754, 0.5569], ["Ti", 0.7003, 0.4513, 0.47], ["Ti", 0.6756, 0.5132, 0.7889], ["Ti", 0.8758, 0.9243, 0.5251], ["Ti", 0.1688, 0.9399, 0.3822], ["O", 0.9837, 0.9951, 0.8834], ["O", 0.5394, 0.9537, 0.7467], ["Ca", 0.5187, 0.5416, 0.028], ["Ti", 0.2395, 0.2152, 0.652], ["O", 0.2366, 0.4497, 0.368], ["Ca", 0.9267, 0.4305, 0.9365], ["O", 0.3247, 0.5289, 0.0925], ["Ca", 0.3939, 0.0905, 0.3223], ["O", 0.9054, 0.4947, 0.1587], ["O", 0.1647, 0.7104, 0.6407], ["O", 0.5237, 0.7684, 0.5035], ["Ca", 0.869, 0.9432, 0.2525], ["Ti", 0.2206, 0.3006, 0.4216], ["O", 0.5372, 0.3894, 0.1494], ["Ti", 0.7678, 0.2568, 0.6945], ["O", 0.0096, 0.5572, 0.7819], ["O", 0.6096, 0.7284, 0.9808], ["O", 0.9917, 0.8147, 0.1533], ["O", 0.8957, 0.7744, 0.9301], ["O", 0.6652, 0.5202, 0.6206], ["O", 0.7527, 0.9069, 0.8077], ["O", 0.2134, 0.2036, 0.2992], ["Ti", 0.5625, 0.055, 0.0753], ["O", 0.2613, 0.5724, 0.8195], ["O", 0.7282, 0.3002, 0.5417], ["O", 0.3338, 0.2473, 0.5141], ["Ti", 0.0396, 0.8058, 0.011], ["Ti", 0.0701, 0.1562, 0.223], ["Ca", 0.1858, 0.2651, 0.9301], ["O", 0.1172, 0.2591, 0.5325], ["O", 0.4437, 0.6706, 0.68], ["O", 0.069, 0.9248, 0.5253], ["Ti", 0.9747, 0.1258, 0.7707], ["O", 0.5485, 0.9083, 0.1121], ["O", 0.4976, 0.2697, 0.3572], ["Ti", 0.6194, 0.7675, 0.1597]]}, "structure_after_r2scan": {"lattice_angstrom": [[11.5, -0.064, -0.056], [-0.064, 11.539, 0.038], [-0.056, 0.038, 11.428]], "sites_fractional": [["Ti", 0.8622, 0.3591, 0.2022], ["O", 0.723, 0.0546, 0.9992], ["O", 0.294, 0.9131, 0.7589], ["Ti", 0.1836, 0.6063, 0.3777], ["Ca", 0.4204, 0.4878, 0.2747], ["Ti", 0.2633, 0.0295, 0.0858], ["O", 0.7707, 0.713, 0.1319], ["Ti", 0.1289, 0.6536, 0.794], ["Ti", 0.6144, 0.8889, 0.4389], ["O", 0.9181, 0.8056, 0.4149], ["Ca", 0.9172, 0.6506, 0.2813], ["O", 0.0496, 0.6084, 0.46], ["O", 0.9832, 0.279, 0.2778], ["Ca", 0.5253, 0.1913, 0.5479], ["Ti", 0.4726, 0.6079, 0.5131], ["Ca", 0.8782, 0.5848, 0.6322], ["Ti", 0.4109, 0.0293, 0.8015], ["O", 0.0848, 0.8179, 0.8203], ["Ti", 0.9118, 0.8701, 0.7864], ["O", 0.6384, 0.1556, 0.709], ["O", 0.7453, 0.6555, 0.7862], ["O", 0.9385, 0.0898, 0.1249], ["O", 0.8345, 0.0342, 0.4288], ["Ti", 0.6675, 0.0405, 0.8314], ["O", 0.1097, 0.4179, 0.0246], ["O", 0.8091, 0.1406, 0.8276], ["Ca", 0.62, 0.7854, 0.7032], ["O", 0.2526, 0.3242, 0.7473], ["O", 0.5376, 0.021, 0.443], ["O", 0.6274, 0.1383, 0.1954], ["O", 0.1275, 0.6064, 0.2298], ["O", 0.2398, 0.9695, 0.2331], ["O", 0.9175, 0.2268, 0.6545], ["O", 0.118, 0.6636, 0.9833], ["Ti", 0.863, 0.1484, 0.9985], ["O", 0.826, 0.529, 0.4446], ["O", 0.1614, 0.1476, 0.0855], ["O", 0.2838, 0.9935, 0.4651], ["O", 0.9888, 0.2255, 0.9037], ["Ti", 0.3932, 0.5352, 0.7368], ["O", 0.783, 0.3898, 0.7804], ["O", 0.3494, 0.633, 0.4221], ["O", 0.4083, 0.4768, 0.5936], ["Ti", 0.0579, 0.7651, 0.5291], ["Ti", 0.1758, 0.5446, 0.0838], ["O", 0.2886, 0.0666, 0.9146], ["O", 0.6748, 0.8505, 0.2961], ["Ti", 0.6008, 0.287, 0.2439], ["O", 0.3832, 0.1319, 0.6899], ["Ca", 0.3297, 0.8276, 0.5791], ["O", 0.5212, 0.4935, 0.8305], ["O", 0.5256, 0.6544, 0.1948], ["Ca", 0.9256, 0.2043, 0.4602], ["O", 0.7398, 0.3544, 0.3088], ["O", 0.1821, 0.7807, 0.4084], ["Ti", 0.7565, 0.6849, 0.9707], ["O", 0.732, 0.5256, 0.959], ["O", 0.0419, 0.0467, 0.3302], ["O", 0.9315, 0.775, 0.6489], ["O", 0.5258, 0.0874, 0.914], ["O", 0.136, 0.1067, 0.7442], ["O", 0.4063, 0.0951, 0.1204], ["Ti", 0.1698, 0.9628, 0.844], ["O", 0.9148, 0.9962, 0.6736], ["O", 0.8232, 0.2892, 0.0609], ["O", 0.5661, 0.5256, 0.4126], ["O", 0.1755, 0.9072, 0.0044], ["O", 0.7242, 0.8717, 0.5572], ["Ti", 0.6989, 0.4534, 0.4733], ["Ti", 0.6786, 0.5118, 0.7944], ["Ti", 0.8757, 0.9206, 0.5235], ["Ti", 0.1674, 0.9425, 0.3833], ["O", 0.9883, 0.9928, 0.8805], ["O", 0.5377, 0.9491, 0.7516], ["Ca", 0.5165, 0.5424, 0.0279], ["Ti", 0.2405, 0.2135, 0.6502], ["O", 0.2335, 0.4518, 0.3699], ["Ca", 0.9269, 0.4305, 0.9375], ["O", 0.326, 0.5242, 0.0953], ["Ca", 0.392, 0.0947, 0.3236], ["O", 0.9056, 0.4939, 0.1574], ["O", 0.1657, 0.71, 0.6408], ["O", 0.5197, 0.7748, 0.5017], ["Ca", 0.8669, 0.9393, 0.2495], ["Ti", 0.2171, 0.3021, 0.4215], ["O", 0.5401, 0.3889, 0.1465], ["Ti", 0.7656, 0.2546, 0.6963], ["O", 0.0099, 0.5577, 0.7823], ["O", 0.6099, 0.7288, 0.9799], ["O", 0.9948, 0.8127, 0.1562], ["O", 0.8979, 0.7736, 0.9333], ["O", 0.6715, 0.5212, 0.6225], ["O", 0.7538, 0.9043, 0.81], ["O", 0.2142, 0.2069, 0.2977], ["Ti", 0.5611, 0.055, 0.0759], ["O", 0.2632, 0.5711, 0.819], ["O", 0.7198, 0.3015, 0.5452], ["O", 0.3331, 0.2506, 0.5128], ["Ti", 0.0429, 0.8026, 0.0139], ["Ti", 0.0709, 0.155, 0.2217], ["Ca", 0.1865, 0.2676, 0.9284], ["O", 0.1154, 0.2558, 0.5324], ["O", 0.4444, 0.6733, 0.6789], ["O", 0.0671, 0.9239, 0.5253], ["Ti", 0.9741, 0.1246, 0.7694], ["O", 0.5426, 0.9072, 0.1076], ["O", 0.4973, 0.2755, 0.3559], ["Ti", 0.6167, 0.7685, 0.1583]]}, "run_times": ["r²SCAN and HSE06 on the channel's crystal in our DFT code (8 atoms): 8 s on 16 vCPUs (Intel Xeon).", "melt and quench of the insulator on the channel with PET-MAD, 10 runs (280 atoms): 1,020 to 1,749 s each on 16 vCPUs (AMD EPYC, Intel Xeon).", "r²SCAN relaxation of the stack in our DFT code, 10 runs (376 atoms): 242 to 512 s each on 16 vCPUs (Intel Xeon).", "melt, quench and vibrations of the glass with PET-MAD, on its energy's gradient, 6 runs (108 atoms): 2,943 to 4,393 s each on 4 vCPUs (AMD EPYC).", "r²SCAN relaxation of the glass in our DFT code, 6 runs (108 atoms): 282 to 635 s each on 16 vCPUs (AMD EPYC, Intel Xeon).", "levels of the glass in our DFT code, once with HSE06 and twice with dielectric-dependent PBE0, 6 runs (108 atoms): 294 to 841 s each on 16 vCPUs (AMD EPYC, Intel Xeon)."]}